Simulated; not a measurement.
{"formula": "Ti6NbRu5", "space_group": "Immm", "property": "relaxed structure and formation energy", "method": {"name": "r²SCAN", "program": "dft", "known_error": "On alloys and other crystals with few anions or none in our tests, it missed measured formation enthalpies by 0.05 eV per atom and volumes by 1.5% on average. Its competing phases and elements may have used any of our builds. Put on one zero, their energies agreed within 0.13 meV per atom in nine of ten, but about one magnetic run in fifty ended in another state."}, "notes": ["A learned potential took the relaxation's first steps, and DFT finished it. No distortion of lower symmetry was looked for, except any that an order of spins or orbitals brings, so the crystal may be unstable against one.", "The hull is built from a list of measured and predicted phases of these elements, in the same method. Most of those were relaxed by a learned potential and then loosely by DFT, which in a few left the potential's cell as it was.", "In our tests the cohesive energies of 22 transition metals missed by 0.4 eV per atom on average, and a compound carries its elements' errors in proportion.", "The states at the Fermi level are averaged over about 0.1 eV.", "A label such as Ti1 counts that element's sites, in the structure's order.", "The formation energy is relative to ω-Ti (lower in r²SCAN than its usual form), bcc Nb and hcp Ru.", "Our list of phases has no other structure of this formula, so none was compared."], "values": {"formation_energy_eV_per_atom": -0.65, "energy_above_hull_meV_per_atom": 56, "cohesive_energy_eV_per_atom": 6.15, "band_gap_eV": 0.0, "states_at_fermi_level_per_eV_per_atom": 0.66, "unenhanced_sommerfeld_coefficient_mJ_per_K2_per_mol_of_atoms": 1.57, "density_g_per_cm3": 8.27, "volume_Å3_per_atom": 14.81, "magnetic_order": "none", "dimensions_of_bonding": 3, "is_polar": false, "nearest_neighbours_Å": {"Ti–Ru": 2.63, "Ti–Nb": 2.7}, "neighbours": {"Ti1": "6 Ru (4 at 2.66 and 2 at 2.71 Å), 2 Nb at 2.70 Å and 6 Ti (1 at 3.02, 4 at 3.12 and 1 at 3.16 Å)", "Ti2": "7 Ru at 2.63 to 2.70 Å, 1 Nb at 2.71 Å and 6 Ti (2 at 3.05, 1 at 3.07 and 3 at 3.12 Å)", "Nb": "8 Ti (4 at 2.70 and 4 at 2.71 Å) and 6 Ru (2 at 3.09 and 4 at 3.11 Å)", "Ru1": "8 Ti (4 at 2.66 and 4 at 2.70 Å), 2 Nb at 3.09 Å and 4 Ru at 3.10 Å", "Ru2": "8 Ti (2 at 2.63, 4 at 2.69 and 2 at 2.71 Å), 4 Ru (2 at 3.08 and 2 at 3.09 Å) and 2 Nb at 3.11 Å", "Ru3": "8 Ti (4 at 2.66 and 4 at 2.67 Å) and 6 Ru (2 at 3.08, 2 at 3.09 and 2 at 3.10 Å)"}, "lowest_mixture_of_other_formulas": [{"formula": "TiRu", "space_group": "Pm-3m", "share_of_atoms": 0.5, "formation_energy_eV_per_atom": -0.839, "structure_is_from": "the Materials Project"}, {"formula": "Ti3Ru2", "space_group": "I4/mmm", "share_of_atoms": 0.417, "formation_energy_eV_per_atom": -0.688, "structure_is_from": "our own calculations"}, {"formula": "Nb", "share_of_atoms": 0.083}], "energy_above_that_mixture_meV_per_atom": 56}, "structure": {"cell": {"a": 4.376, "b": 6.185, "c": 13.134}, "sites": [["Ti", "4g", 0, 0.2556, 0], ["Ti", "8l", 0, 0.2478, 0.3309], ["Nb", "2b", 0, 0.5, 0.5], ["Ru", "2c", 0.5, 0.5, 0], ["Ru", "4i", 0, 0, 0.168], ["Ru", "4j", 0.5, 0, 0.3331]], "relaxed_in": "r²SCAN", "before_relaxation": {"source": "a guess, made by putting other elements into a known structure and scaling its cell", "space_group": "Immm", "cell": {"a": 4.403, "b": 6.218, "c": 13.191}, "sites": [["Ti", "4g", 0, 0.2505, 0], ["Ti", "8l", 0, 0.2493, 0.3328], ["Nb", "2b", 0, 0.5, 0.5], ["Ru", "2c", 0.5, 0.5, 0], ["Ru", "4i", 0, 0, 0.1653], ["Ru", "4j", 0.5, 0, 0.3331]]}}, "notes_on_the_results": {"notes": ["No lower state came from starting with parallel or opposed spins."]}, "run_times": {"relaxation_and_ground_state": ["The learned potential PET-MAD, first guess at the structure, which DFT may not use (12 atoms): 14 s on 4 vCPUs (Intel Xeon).", "r²SCAN single point, 9 runs (12 atoms): from 12 s (48 k-points, spin-polarised) to 24 s (480 k-points) on 4 vCPUs (AMD EPYC), summing to 2.5 min.", "r²SCAN single point, 4 runs (24 atoms, spin-polarised, light settings): from 16 s (100 k-points) to 33 s (120 k-points) on 16 vCPUs (AMD EPYC), summing to 97 s.", "r²SCAN relaxation, 2 runs (12 atoms): 12 s (192 k-points, 6 steps) and 18 s (480 k-points, 4 steps) on 16 vCPUs (AMD EPYC).", "r²SCAN single point with band energies (12 atoms, 243 k-points, bands at 220 k-points): 17 s on 16 vCPUs (AMD EPYC).", "Together these used 50 vCPU-minutes."]}}